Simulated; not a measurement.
{"series": "RuO(chd)* → RuO* + chd* (chd is 1,3-cyclohexadiene, C6H8), on the clean faces of conductors", "what_changes": "the face", "about": "These values are gathered from the members' own records, and the series may have further members that aren't given here. A pair of members is compared in the methods that have both. The methods disagree on it if two put it in opposite orders, each by more than any stated margin, and it's otherwise too close to tell if one is within that margin. Signs are counted likewise. A percentage is null where the mean size is within the margin. Agreement between methods doesn't show that they're right.", "quantities": [{"quantity": "the reaction's energy, in eV", "methods_and_checks": ["Plane-wave PAW DFT. rev-vdW-DF2 made the structures and vibrations, from starts that learned potentials proposed, and r²SCAN+rVV10, optB88-vdW and RPBE are single points on those structures. optB88-vdW is close kin to rev-vdW-DF2, so their agreement shows little, and RPBE has no dispersion, so it binds large fragments too weakly. A star marks what is adsorbed. Each fragment is alone in its cell on a clean face, where a film that grows is crowded and rough. Energies are electronic, with no zero-point energy unless they say so. Against 9 binding energies of H, O and small molecules on Ru, Rh and Ir, derived from measurements, the mean absolute error was 0.33 eV (29% of the mean size) in rev-vdW-DF2, 0.49 (43%) in r²SCAN+rVV10, 0.33 (29%) in optB88-vdW and 0.29 (25%) in RPBE. In rev-vdW-DF2, all of them were too strong. RPBE's error is mostly that of NH₃ and two alkanes, which it binds too weakly or not at all. In rev-vdW-DF2, 7 differences between them of over 0.2 eV (0.61 on average) were 25% off, and 100% had the right sign. So rev-vdW-DF2 missed our pass mark (0.2 eV and 25%, with differences under 50% off and 85% right in sign). Trends between faces are barely tested. No measured case had a halogen, a precursor or a large ligand, or was on Mo or a compound. In all 26 whole reactions that were checked against tabulated enthalpies (of metal halides, carbonyls and RuO₄), all four methods put the way from the gaseous precursor to the film too far uphill, by a mean 1.6 to 1.9 eV a molecule (47% to 57% of the mean size). Their spread doesn't show this error, and how it's shared among the steps is unknown."], "members": [{"member": "Ru(0001)", "note": "RuO(chd)* has a ring that lies on the slab, and holds its Ru by only one carbon, so it's well on the way to splitting.", "rev-vdW-DF2": 0.16, "r²SCAN+rVV10": 0.21, "optB88-vdW": 0.2, "RPBE": 0.04}, {"member": "Ru(10-11)", "rev-vdW-DF2": -0.2, "r²SCAN+rVV10": -0.27, "optB88-vdW": -0.06, "RPBE": 0.1}, {"member": "Ru(10-15)", "rev-vdW-DF2": -0.45, "r²SCAN+rVV10": -0.43, "optB88-vdW": -0.53, "RPBE": -0.64}], "agreement": {"margin": 0.05, "all methods but RPBE": {"on_each_member's_sign": {"agree": 3, "disagree": 0}, "on_each_pair's_order": {"agree": 3, "disagree": 0}}, "all methods": {"on_each_member's_sign": {"agree": 1, "disagree": 1, "too_close_to_tell": 1}, "on_each_pair's_order": {"agree": 2, "disagree": 1}}, "r²SCAN+rVV10 against rev-vdW-DF2": {"on_each_member's_sign": {"agree": 3, "disagree": 0}, "on_each_pair's_order": {"agree": 3, "disagree": 0}, "mean_difference": 0.0, "mean_absolute_difference_as_percent_of_the_mean_size": 17.3, "mean_absolute_difference_in_changes_between_members_as_percent_of_their_mean_size": 19.7}, "optB88-vdW against rev-vdW-DF2": {"on_each_member's_sign": {"agree": 3, "disagree": 0}, "on_each_pair's_order": {"agree": 3, "disagree": 0}, "mean_difference": 0.0333, "mean_absolute_difference_as_percent_of_the_mean_size": 32.1, "mean_absolute_difference_in_changes_between_members_as_percent_of_their_mean_size": 36.1}, "RPBE against rev-vdW-DF2": {"on_each_member's_sign": {"agree": 1, "disagree": 1, "too_close_to_tell": 1}, "on_each_pair's_order": {"agree": 2, "disagree": 1}, "mean_difference": -0.00333, "mean_absolute_difference_as_percent_of_the_mean_size": 75.3, "mean_absolute_difference_in_changes_between_members_as_percent_of_their_mean_size": 80.3}}}, {"quantity": "the barrier, as the rise from the reactants to the highest of them, the top and the products, in eV", "methods_and_checks": ["Plane-wave PAW DFT. rev-vdW-DF2 made the structures and vibrations, from starts that learned potentials proposed, and r²SCAN+rVV10, optB88-vdW and RPBE are single points on those structures. optB88-vdW is close kin to rev-vdW-DF2, so their agreement shows little, and RPBE has no dispersion, so it binds large fragments too weakly. A star marks what is adsorbed. Each fragment is alone in its cell on a clean face, where a film that grows is crowded and rough. Energies are electronic, with no zero-point energy unless they say so. Against 15 barriers of small molecules on Ru, Rh, Ir and NiAl, derived from measurements (three are those of functionals that match molecular beams, one of them RPBE), the mean absolute error was 0.41 eV (46% of the mean size) in rev-vdW-DF2, 0.50 (55%) in r²SCAN+rVV10, 0.35 (39%) in optB88-vdW and 0.16 (18%) in RPBE. On average rev-vdW-DF2 put the 7 from the gas 0.56 eV (77%) too low, the 5 splittings on the surface 0.29 eV (31%) too low and the 3 recombinations 0.28 eV (22%) too high. In rev-vdW-DF2, 29 differences between them of over 0.2 eV (0.87 on average) were 58% off, and 86% had the right sign. So rev-vdW-DF2 missed our pass mark (0.2 eV and 25%, with differences under 50% off and 85% right in sign). RPBE met it. Trends between faces are barely tested. No measured case had a halogen, a precursor or a large ligand, or was on Mo or a silicide. In all 26 whole reactions that were checked against tabulated enthalpies (of metal halides, carbonyls and RuO₄), all four methods put the way from the gaseous precursor to the film too far uphill, by a mean 1.6 to 1.9 eV a molecule (47% to 57% of the mean size). Their spread doesn't show this error, and how it's shared among the steps is unknown."], "members": [{"member": "Ru(0001)", "note": "RuO(chd)* has a ring that lies on the slab, and holds its Ru by only one carbon, so it's well on the way to splitting. ", "r²SCAN+rVV10": 0.92, "RPBE": 1.02}, {"member": "Ru(10-11)", "note": "On the lowest proposed path DFT couldn't converge this step's saddle, so the barrier is only an estimate, which may be too high or too low. ", "r²SCAN+rVV10": 1.13, "optB88-vdW": 1.0, "RPBE": 0.75}, {"member": "Ru(10-15)", "rev-vdW-DF2": 0.52, "r²SCAN+rVV10": 0.6, "optB88-vdW": 0.43, "RPBE": 0.37}]}]}